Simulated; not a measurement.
{"formula": "WPt5Cu2", "space_group": "I4/mmm", "property": "optical response and colour of a metal", "method": {"name": "r²SCAN", "program": "dft", "known_error": "In our tests on 21 metals, its reflectance near 633 nm missed the measured one by 4 percentage points in the median, but by 19 to 28 in copper, TiN and AuAl₂, and in an earlier test by 38 in VN."}, "notes": ["The spectrum is that of independent particles, without local fields or spin–orbit coupling. The free electrons' damping isn't calculated, but taken as 0.1 eV. The transitions between bands are smeared by 0.1 eV, and their lifetimes, which would smooth peaks and dips, are left out.", "A reflectance is a flat surface's at normal incidence, and the colour is that of its mirror reflection in daylight. They and ε are means over polarisations. The film is free-standing and has that mean ε, and the sunlight is AM1.5G. The sphere is far smaller than the wavelength, and a value for a range is a mean over photon energy.", "r²SCAN puts the filled d bands of Cu too high, so any transitions from them begin too low, in a true metal by some tenths of an eV.", "The lowest plasmon is taken as the first energy at which ε₁ rises through zero with an ε₂ under 2, or under 5 if that zero is sharp."], "values": {"unscreened_plasma_energy_of_free_electrons_eV": 4.16, "least_unscreened_plasma_energy_over_polarisations_eV": 4.03, "polarisation_of_plasmon_and_onset": "none, as they are those of the mean ε", "lowest_plasmon_eV": null, "interband_onset_eV": null, "reflectance_percent": {"450 nm": 63, "550 nm": 62, "633 nm": 65, "650 nm": 65}, "permittivity_at_633_nm": {"ε1": -4.8, "ε2": 35}, "interband_ε2": {"0.5 eV": 70, "0.75 eV": 42, "1 eV": 39, "1.25 eV": 50, "1.5 eV": 45, "2 eV": 33, "3 eV": 23, "5 eV": 6.3}, "plasmonic_quality_−ε1/ε2_at_633_nm": 0.14, "colour_CIELAB": {"L*": 83, "a*": 0, "b*": 0, "C*": 0}, "sunlight_absorbed_by_an_opaque_piece_percent": 36, "daylight_through_a_10_nm_film_percent": 13, "width_of_hyperbolic_range_eV": 0.0, "absorption_of_a_small_sphere_in_water_um2_per_um3": {"400 to 700 nm": 9.2, "700 to 1350 nm": 2.9}, "mean_interband_ε2_from_800_to_2500_nm": 46}, "structure": {"cell": {"a": 3.938, "c": 14.844}, "sites": [["W", "2a", 0, 0, 0], ["Pt", "2b", 0, 0, 0.5], ["Pt", "8g", 0, 0.5, 0.1287], ["Cu", "4e", 0, 0, 0.2522]], "relaxed_in": "r²SCAN", "starting_structure": "a calculated one from the Alexandria database"}, "ground_state": {"method": "r²SCAN", "program": "dft", "energy_above_hull_meV_per_atom": 54, "magnetic_order": "none"}, "notes_on_the_results": {"notes": ["The free electrons' plasma energy is 4.16 eV (4.2 across c and 4.0 along c). The mean ε₁ first rises through zero at 0.83 eV, but with an ε₂ of 39 that is too damped to count as a plasmon. The mean ε has no plasmon up to 24 eV.", "Up to 8 eV, the mean ε₂ of the transitions between bands has a local peak of 50 at 1.3 eV. It is already over 1 at 0.3 eV, the lowest energy that is looked at, so no onset is given.", "The absorption of a small sphere of it in water has no strong, clear peak between 0.5 and 5 eV, but rises to 85 μm² per μm³ by 5 eV. The sphere's plasmon needs ε₁ near −3.5 and a small ε₂.", "From 7.58 eV to 8 eV, the highest that is looked at, ε₁ is negative for one polarisation and positive for another, and that is the widest of several such stretches. But to count as hyperbolic it has to be larger in size than ε₂ in both, and no such range is 0.05 eV wide. Within that stretch it comes nearest at 7.99 eV, where ε is 0.32 + 4.5i across c and −0.53 + 4.5i along c."]}, "run_times": {"this_property": ["r²SCAN single point with independent-particle optics (8 atoms, 512 k-points, 139 bands, k·p interpolation between the k-points): 1.9 min on 4 vCPUs (AMD EPYC)."]}}